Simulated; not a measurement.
{"film": "amorphous Ga–Zn oxide (Ga:Zn = 2:1)", "defect": "an oxygen vacancy", "method": "Plane-wave PAW DFT in VASP 6.6.1, with the potentials In_d, Ga_d_GW, Zn, O and H, at 450 eV, in a periodic amorphous cell of about 72 metal atoms, made self-consistent at the one k-point (¼, ¼, ¼). Each run begins with a rough one in PBEsol, which in a charged cell gives a BRMIX warning, as it starts from neutral atoms. Every run is a single point at a structure that r²SCAN relaxed in our DFT code, in a cell that a learned potential had quenched. A defect's structure is a minimum from a search about one site. It needn't be the lowest there, nor its charge the stable one. The cell has one defect for about 100 O, and a uniform background cancels any charge. Its O are matched to the perfect film's by the least movement, which also names any vacant site, and a distance from the defect is from the nearest of that site and its H. r²SCAN and LAK are meta-GGAs, and HSE06 is a screened hybrid. A quadrupole coupling, as NMR sees it, is C_Q = eQV_zz/h, where V_zz is the largest principal value in size of the electric field gradient at the nucleus, with the atoms at rest and no spin. η is that tensor's asymmetry, from 0 to 1, and near 1 the sign of C_Q means little. Q is 2.85783 for ²H, −25.58 for ¹⁷O, 772 for ¹¹⁵In, 107 for ⁷¹Ga and 122 for ⁶⁷Zn, in mb (Pyykkö, Mol. Phys. 116, 1328, 2018), the last good to 8%. The cores are frozen, so their polarisation is left out. The atoms described are any H, any hydroxyl's O, the nearest metal to any H on metal and, where electrons are trapped, the nearby metal or pair of metals whose spheres gain most s electrons in r²SCAN. Beside an H, those must also match the metals that hold the electrons in our DFT code. If that leaves no O or no metal, the most changed one is added, which is that within 4 Å whose 1s level the defect moves most, up or down. In, Ga and Zn count as bonded to O within 2.65, 2.35 and 2.5 Å, and to H within 2.45, 2.2 and 2.25, and H to O within 1.3.", "film's_making": "The film is modelled by 8 cubic, periodic and stoichiometric cells of 168 atoms, with no surface and no hydrogen of their own. A learned potential cooled each from a melt, at 10 K/ps from 1,900 to 700 K, at no pressure. r²SCAN relaxed the cells to zero pressure, though a cube keeps a shear stress of about 1 GPa, and aged them: it put a vacancy (neutral, and +2) or a proton at each O, or a hydride beside each metal atom, relaxed, undid that and relaxed again, and kept any form that was over 0.04 eV lower with no O–O or metal–metal bond. A wider search can still find lower ones. A sputtered or ALD film isn't made so, and its structure may differ.", "known_errors": "Against PySCF's r²SCAN with all electrons in 11 small molecules, the gradients at In, Ga and Zn were on average 10 to 12% too small with the usual potentials, and 2 to 4% with semicore ones, which free the next s and p shells. With either they were about 4% too small at O, and 3% too large at H. In four cells of amorphous InGaZnO₄, semicore potentials raised In's by 10%, Ga's by 9% and Zn's by 4%. No value here is corrected for that. In five defects' cells with the usual potentials, a cutoff of 600 eV or four k-points moved an element's in r²SCAN by under 1% on average. No larger cell was tried, and no second code has repeated a film.", "lab_check": "Against seven measured couplings of Zn, Ga and O in crystalline oxides and hydroxides, r²SCAN's median miss was 20%, which misses our bar of 15%, LAK's 20% and HSE06's 18%. r²SCAN's were 20 to 26% too small at three Ga, 43% at the one Zn, and up to 17% too large at three O. With semicore potentials, which we tried afterwards, its median miss was 18%. We found none at In or H, or in a film.", "series": "Quadrupole couplings: oxygen vacancies in amorphous Ga–Zn oxide (Ga:Zn = 2:1)", "cell": {"name": "cell 6, site 112", "atoms_with_no_defect": "Ga48 Zn24 O96", "side_Å": 12.84, "film's_density_g/cm³": 5.08}, "charge": "+2", "metals_about_the_vacant_site_in_the_perfect_film": "Ga3", "atoms_within_4_Å_of_the_defect_or_described_below,_by_their_numbers_in_this_cell,_xyz_in_Å": "the vacant site: 0.00 0.00 0.00; O 122: -0.63 -2.42 0.34; O 114: 0.63 2.64 -0.23; Ga 39: 1.36 0.37 2.33; Ga 1: 1.84 1.55 -1.31; O 90: -0.11 1.43 2.48; O 130: -2.57 0.75 1.07; O 113: 2.45 1.12 1.06; O 126: 2.62 -0.09 -1.57; O 100: 0.69 -1.26 2.76; Ga 29: -3.24 -0.11 -0.34; Zn 50: -1.71 0.39 2.75; Ga 25: -0.29 2.96 1.44; Ga 4: 0.75 -3.24 -0.47; Zn 51: -0.77 -2.48 2.23; O 139: 0.85 1.84 -2.84; O 158: -2.87 -1.65 -1.19; O 75: -2.89 0.99 -1.89; Ga 33: 3.38 -1.34 -0.44; O 165: -0.52 -0.77 -3.57; Zn 65: -2.27 -0.69 -2.86; Ga 36: -2.00 -3.23 -0.87; O 133: 2.49 -2.90 -0.80", "nuclei": [{"nucleus": "¹⁷O of atom 126", "is": "the most changed O within 4 Å", "neighbours_(and_how_many_O_each_metal_has)": "Ga at 1.83 Å (4 O), Ga at 1.85 Å (4 O), Zn at 1.97 Å (4 O)", "from_the_defect_Å": 3.06, "in_the_perfect_film": "Ga at 1.83 Å (4 O), Ga at 1.89 Å (5 O), Zn at 1.94 Å (4 O)", "moved_from_there_Å": 0.16, "in_the_perfect_film_in_r²SCAN": {"C_Q_MHz": 5.64, "η": 0.15}, "C_Q_MHz": {"r²SCAN": 5.72, "LAK": 5.27, "HSE06": 5.93}, "η": {"r²SCAN": 0.61, "LAK": 0.63, "HSE06": 0.63}}, {"nucleus": "⁷¹Ga of atom 1", "is": "the most changed metal within 4 Å", "neighbours": "O at 1.83, 1.85, 1.96 and 1.99 Å; nearest metal Zn at 2.68 Å", "from_the_defect_Å": 2.74, "in_the_perfect_film": "O at 1.86, 1.89, 1.90, 2.06 and 2.09 Å; nearest metal Ga at 2.78 Å", "moved_from_there_Å": 0.84, "in_the_perfect_film_in_r²SCAN": {"C_Q_MHz": 21.7, "η": 0.3}, "C_Q_MHz": {"r²SCAN": 21.4, "LAK": 21.5, "HSE06": 22.6}, "η": {"r²SCAN": 0.8, "LAK": 0.81, "HSE06": 0.79}}], "other_atoms_within_4_Å": {"columns": "the atom (and its neighbours), its distance from the defect in Å, C_Q in MHz in the perfect film in r²SCAN, the same here in r²SCAN, LAK and HSE06, and η here in r²SCAN", "rows": ["O 122 (Ga2Zn) 2.53 4.83 3.98 3.67 4.13 0.86", "O 114 (Ga2Zn2) 2.73 -4.02 -4.68 -4.45 -4.85 0.67", "Ga 39 (4 O) 2.73 -23.6 31.4 31.5 32.7 0.65", "O 90 (Ga2Zn, was Ga2Zn2) 2.87 2.11 4.15 3.75 4.35 0.42", "O 130 (GaZn2) 2.89 4.00 4.74 4.42 4.84 0.89", "O 113 (Ga2Zn, was Ga3Zn) 2.90 3.98 -4.23 -4.07 -4.35 0.60", "O 100 (Ga2Zn) 3.11 5.23 5.53 5.26 5.67 0.53", "Ga 29 (4 O) 3.26 22.9 -30.5 -30.6 -31.9 0.41", "Zn 50 (4 O) 3.26 33.2 39.5 40.3 39.8 0.21", "Ga 25 (4 O) 3.30 -23.3 -19.8 -19.7 -20.8 0.77", "Ga 4 (4 O) 3.36 -29.6 -27.7 -27.7 -29.2 0.41", "Zn 51 (4 O) 3.42 19.7 17.4 17.6 17.8 0.62", "O 139 (Ga2Zn) 3.49 4.98 4.96 -4.62 -5.23 1.00", "O 158 (Ga2Zn) 3.52 -3.56 5.03 4.66 5.20 0.82", "O 75 (Ga3Zn) 3.59 2.89 4.65 4.37 4.79 0.89", "Ga 33 (4 O) 3.66 -16.1 -14.4 -14.5 -15.1 0.94", "O 165 (GaZn2) 3.69 4.06 4.92 4.47 5.16 0.83", "Zn 65 (4 O) 3.72 28.7 25.5 25.8 25.9 0.27", "Ga 36 (5 O) 3.90 -4.6 4.5 4.7 4.6 0.59", "O 133 (Ga3) 3.90 5.88 5.79 5.47 5.97 0.36"]}, "run_times": ["r²SCAN ground state, with core levels and field gradients, in VASP, 2 runs (167 to 168 atoms): 411 to 628 s each on 16 vCPUs (Intel Xeon).", "LAK ground state, with core levels and field gradients, in VASP (167 atoms): 465 s on 16 vCPUs (AMD EPYC).", "HSE06 ground state, with core levels and field gradients, in VASP (167 atoms): 2,635 s on 16 vCPUs (AMD EPYC)."]}